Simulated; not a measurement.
{"step": "SiBr3N(CH3)2* → SiBr2N(CH3)2* + Br*", "face": "C54-TiSi₂(111)", "about": "Part of a network of reactions for the thermal atomic layer deposition of TiSi2 on itself. The slab was cut from the crystal at rev-vdW-DF2's lattice (a = 4.805, b = 8.267, c = 8.541 Å), and is 6.9 Å thick, with its lowest 42% of atoms held and Si outermost. In rev-vdW-DF2 it had the lowest surface energy of 26 endings of 9 low-index faces that aren't polar, each in its smallest cell, at chemical potentials midway between those of the film's equilibria with its two neighbouring solids. In rev-vdW-DF2's tests of this slab with Cl, CO and an adatom, a finer k-mesh than the energies' moved an energy of adsorption by up to 0.01 eV (1.1%), a wider cell (where the site was the same) by 0.006 eV (0.5%), and more held layers by 0.04 eV (3.5%), where the percentages are of those energies' mean size. The film is taken to be this form of the crystal, though it may grow in another, or be amorphous.", "method": "Plane-wave PAW DFT in our DFT code. rev-vdW-DF2 made the structures and vibrations, from starts that learned potentials proposed, and r²SCAN+rVV10, optB88-vdW and RPBE are single points on those structures. optB88-vdW is close kin to rev-vdW-DF2, so their agreement shows little, and RPBE has no dispersion, so it binds large fragments too weakly. A star marks what is adsorbed. Each fragment is alone in its cell on a clean face, where a film that grows is crowded and rough. Energies are electronic, with no zero-point energy unless they say so. The slab is Ti24Si48, with its lowest 30 atoms held, in a cell of 1.36 nm² by 25 Å, with a dipole correction. Its k-mesh is 2×2 shifted for structures and 3×3 for energies, which are extrapolated from a Gaussian smearing of 0.2 eV. Each energy had a search for lower electronic states. rev-vdW-DF2's also tested for a magnet, and the other methods have spin only where it found one. Wavenumbers are with the slab held still, so by the reduced mass the stretch of a bond to one of its atoms is too low, by up to about half where that atom is much the lighter. Reactants and products are each at their lowest found, and apart, from runs that aren't among those timed here. For a metal complex that any cycle doses, a whole silane, H2, O2, O3 and N2O, that is only among the forms in which it lands from the gas. Free molecules and solids were relaxed in rev-vdW-DF2 too, in cells and meshes of their own, and each method has one cutoff for them and the slab. Atoms count as bonded within 1.22 times the sum of their covalent radii plus 0.1 Å, and hollows of different stacking aren't told apart.", "search": "The learned potential PET-MAD began 18 scans and 40 guesses with the bonds half made, and refined the lowest, which it also tried at 24 other places. Another learned potential climbed from 32 copies of the lowest tops. DFT tried 4 of the lowest paths, and a lower one may exist. Moves between sites and conformers are taken to be faster than the step. One calculator jumped between all these structures, which is the likely cause of any warning on its trajectory's energy.", "known_errors": ["Against 15 barriers of small molecules on Ru, Rh, Ir and NiAl, derived from measurements (three are those of functionals that match molecular beams, one of them RPBE), the mean absolute error was 0.41 eV (46% of the mean size) in rev-vdW-DF2, 0.50 (55%) in r²SCAN+rVV10, 0.35 (39%) in optB88-vdW and 0.16 (18%) in RPBE. On average rev-vdW-DF2 put the 7 from the gas 0.56 eV (77%) too low, the 5 splittings on the surface 0.29 eV (31%) too low and the 3 recombinations 0.28 eV (22%) too high. In rev-vdW-DF2, 29 differences between them of over 0.2 eV (0.87 on average) were 58% off, and 86% had the right sign. So rev-vdW-DF2 missed our pass mark (0.2 eV and 25%, with differences under 50% off and 85% right in sign). RPBE met it. Trends between faces are barely tested. No measured case had a halogen, a precursor or a large ligand, or was on Mo or a silicide.", "A random 162 steps were searched again on PET-MAD alone, about three times as hard and from another seed. In rev-vdW-DF2 its top was over 0.1 eV lower (about 14% of a typical barrier) in 24, and that much higher in 11. Only 10 of the lower ones were converged saddles that lead to the products, and those were at most 0.5 eV lower.", "As a test of the program alone, VASP made r²SCAN+rVV10 single points on the same structures for 1099 steps of smaller fragments without spin. Its barriers differed from our DFT code's by a mean 0.004 eV (0.6% of their mean size), and by at most 0.03."], "outcome": "The top is a saddle that was converged on DFT's forces, with a negative curvature along its mode. DFT relaxations from its two sides gave the structures before and after it. Those could stop at 0.05 eV/Å, so either may be a shelf and no true minimum.", "top_above_the_reactants_eV": {"rev-vdW-DF2": 0.54, "r²SCAN+rVV10": 0.67, "optB88-vdW": 0.61, "RPBE": 0.72, "range": "0.18 eV, 28% of their mean size (0.13 eV without RPBE)"}, "top_above_the_free_molecule_eV": {"rev-vdW-DF2": -0.2, "r²SCAN+rVV10": -0.07, "optB88-vdW": -0.25, "RPBE": 1.08, "range": "1.33 eV, 332% of their mean size (0.18 eV without RPBE)", "signs": "differ, but only by RPBE's"}, "reaction_energy_eV": {"rev-vdW-DF2": -1.11, "r²SCAN+rVV10": -1.03, "optB88-vdW": -0.99, "RPBE": -0.72, "range": "0.39 eV, 41% of their mean size (0.12 eV without RPBE)", "signs": "agree"}, "rates": {"about": "By transition-state theory, at kT/h over the highest in free energy of the top and the two sides, with no tunnelling, diffusion or count of equivalent paths. Where two fragments meet, a constant is per site, and is to be multiplied by both coverages. The adsorbate's atoms vibrate harmonically on a rigid slab, with imaginary modes and those under 50 cm⁻¹ raised to that, which understates the entropy of what is loosely bound.", "°C": [200, 300, 400], "forward": {"rev-vdW-DF2_zero_point_change_to_the_top_eV": -0.06, "rev-vdW-DF2_prefactor_over_the_top_at_300_°C_per_s": "4.0e+12", "log10_rate_constant_per_s": {"rev-vdW-DF2": [7.5, 8.4, 9.1], "r²SCAN+rVV10": [6.1, 7.3, 8.1], "optB88-vdW": [6.7, 7.7, 8.5], "RPBE": [5.5, 6.8, 7.7], "range": [2.0, 1.6, 1.4], "range_without_RPBE": [1.4, 1.1, 1.0]}}, "backward": {"rev-vdW-DF2_zero_point_change_to_the_top_eV": -0.05, "rev-vdW-DF2_prefactor_over_the_top_at_300_°C_per_s": "8.7e+12", "log10_rate_constant_per_s": {"rev-vdW-DF2": [-4.1, -1.1, 1.0], "r²SCAN+rVV10": [-4.6, -1.5, 0.7], "optB88-vdW": [-3.6, -0.7, 1.4], "RPBE": [-1.9, 0.7, 2.6], "range": [2.7, 2.2, 1.9], "range_without_RPBE": [1.0, 0.8, 0.7]}}, "from_the_gas": {"about": "Of an ideal gas that is trapped at every collision, and then either leaves or takes this step, on 15 sites a nm².", "collisions_per_site_and_s_at_10_Pa": [4600.0, 4200.0, 3800.0], "log10_chance_per_collision": {"rev-vdW-DF2": [-3.7, -4.0, -4.1], "r²SCAN+rVV10": [-5.0, -5.0, -5.0], "optB88-vdW": [-3.1, -3.5, -3.7], "RPBE": [-17.3, -15.2, -13.7], "range": [14.2, 11.7, 10.0], "range_without_RPBE": [1.9, 1.5, 1.3]}}}, "in_rev-vdW-DF2": {"apart": {"SiBr3N(CH3)2*": "no bond to the slab", "Br*": "Br to 1 Si and 1 Ti", "SiBr2N(CH3)2*": "N to 1 Si; Si to 1 Si and 1 Ti"}, "along_the_path": {"before": {"eV_against_the_top_on_the_structures_mesh": -0.49, "parting_Si10–Br13_Å": 2.21, "bonded": "no bond to the slab"}, "top": {"eV_against_the_top_on_the_structures_mesh": 0.0, "parting_Si10–Br13_Å": 2.58, "bonded": "Si to 1 Si; Br to 1 Ti"}, "after": {"eV_against_the_top_on_the_structures_mesh": -0.92, "parting_Si10–Br13_Å": 4.13, "bonded": "Si to 1 Si; Br to 1 Si and 1 Ti"}}, "at_the_top": {"bonds_to_the_slab_Å": {"Si10–Si(s)": [2.86], "Br13–Ti(s)": [2.69]}, "own_bonds_Å": {"C1–N5": 1.47, "N5–C6": 1.43, "N5–Si10": 1.75, "Si10–Br11": 2.27, "Si10–Br12": 2.25, "Si10–Br13": 2.58}, "bader_charge_e": -0.31, "bader_charges_e": {"C1": 0.32, "N5": -1.39, "C6": 0.34, "Si10": 2.09, "Br11": -0.63, "Br12": -0.64, "Br13": -0.48}, "work_function_eV": {"clean": 4.68, "with_it": 4.79}, "d_band_centre_of_the_bonded_atoms_when_clean_eV": 1.13, "largest_move_of_a_slab_atom_Å": 0.14, "wavenumbers_cm-1": "53i 16 22 38 48 62 74 91 108 125 133 146 166 203 232 263 310 341 391 442 646 942 1046 1053 1100 1156 1236 1344 1381 1401 1416 1430 1447 2547 2882 2941 2958 3030 3032", "structure_Å": "C1 0.00 0.00 3.18; H2 0.80 0.43 3.81; H3 0.43 -0.24 2.19; H4 -0.35 -0.93 3.66; N5 -1.10 0.96 3.07; C6 -0.71 2.20 2.46; H7 -0.46 2.06 1.36; H8 0.21 2.58 2.93; H9 -1.51 2.96 2.54; Si10 -2.73 0.35 2.90; Br11 -2.96 -0.72 4.89; Br12 -4.21 2.04 2.99; Br13 -3.85 -1.71 1.80; Si(s) -2.53 0.62 0.06; Ti(s) -3.78 -1.54 -0.88"}}, "notes": ["SiBr3N(CH3)2* is taken as it lands from the gas, with no full bond from its Si to the slab. A form with one may be much lower, and may be the one in which it lands on another face.", "In RPBE the reactant lies above the free molecule at this structure, so that method's rates here mean little."], "run_times": ["a search for a fragment's poses with the learned potential PET-MAD (85 atoms): 694 s on 16 vCPUs (AMD EPYC).", "a search for a step's saddles with the learned potential PET-MAD (85 atoms): 565 s on 16 vCPUs (AMD EPYC).", "rev-vdW-DF2 search for a saddle and its ends in our DFT code, with the learned potential PET-MAD choosing the steps, 2 runs (85 atoms): 511 to 787 s each on 16 vCPUs (AMD EPYC).", "rev-vdW-DF2 relaxation of a slab in our DFT code (72 atoms): 25 s on 16 vCPUs (AMD EPYC).", "rev-vdW-DF2 single point on a slab in our DFT code, with a search for lower electronic states, 3 runs (72 to 85 atoms): 14 to 272 s each on 16 vCPUs (AMD EPYC).", "r²SCAN+rVV10 single point on a slab in our DFT code, with a search for lower electronic states, 2 runs (72 to 85 atoms): 85 to 109 s each on 16 vCPUs (AMD EPYC).", "optB88-vdW single point on a slab in our DFT code, with a search for lower electronic states, 2 runs (72 to 85 atoms): 27 to 31 s each on 16 vCPUs (AMD EPYC).", "RPBE single point on a slab in our DFT code, with a search for lower electronic states, 2 runs (72 to 85 atoms): 19 to 39 s each on 16 vCPUs (AMD EPYC).", "searches for saddles and their ends with a learned potential, and not DFT (85 atoms): 27 s on one shared H100.", "rev-vdW-DF2 force constants of an adsorbate by finite differences in our DFT code, 3 runs (85 atoms): 286 to 403 s each on 16 vCPUs (AMD EPYC)."]}